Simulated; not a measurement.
{"formula": "Cs3Tl2I3Br2", "space_group": "I4/mmm", "property": "effective masses", "method": {"name": "r²SCAN+rVV10 without spin–orbit coupling or phonons, as the bare bands' conductivity masses, averaged over each edge's carriers at 300 K", "program": "The DFT code and BoltzTraP2 26.3.1", "known_error": "Without spin–orbit coupling, masses in compounds of Tl, Pb, Bi, Po or At can be far off, and in our tests on two lead chalcogenides were about four times the measured ones or more."}, "notes": ["A carrier's mass is the harmonic mean over directions.", "The distance to the next band is the least at one k-point, among the states within 0.1 eV of the edge.", "Spin–orbit coupling on its heavy atoms can change the masses markedly.", "Coordinates of k are in the reciprocal axes of the conventional cell.", "The remaining notes are on the crystal's structure and ground state.", "Without spin–orbit coupling, the gap in r²SCAN+rVV10 of a halide of Tl or Pb is typically about 10% too narrow.", "With spin–orbit coupling a gap in r²SCAN+rVV10 is usually too narrow, so it needn't be nearer the real one than the gap without."], "values": {"electron_mass_mₑ": 0.5, "electron_masses_by_direction_mₑ": {"in the ab plane": 0.51, "along c": 0.47}, "electron_density_of_states_mass_mₑ": 0.49, "effective_density_of_conduction_states_at_300_K_per_cm3": 8.6e+18, "conduction_bottom_at": "zone-boundary point k = (0, 0, 1)", "distance_to_the_next_conduction_band_eV": 0.29, "hole_mass_mₑ": 2.9, "hole_masses_by_direction_mₑ": {"in the ab plane": 3.1, "along c": 2.6}, "hole_density_of_states_mass_mₑ": 5.6, "effective_density_of_valence_states_at_300_K_per_cm3": 3.3e+20, "valence_top_at": "near k = (0.4, 0, 0)", "distance_to_the_next_valence_band_eV": 0.0}, "structure": {"cell": {"a": 5.514, "c": 35.495}, "sites": [["Cs", "2a", 0, 0, 0], ["Cs", "4e", 0, 0, 0.3896], ["Tl", "4e", 0, 0, 0.2087], ["I", "2b", 0, 0, 0.5], ["I", "4e", 0, 0, 0.1053], ["Br", "4d", 0, 0.5, 0.25]], "relaxed_in": "r²SCAN+rVV10", "starting_structure": "a calculated one from the Alexandria database"}, "ground_state": {"method": "r²SCAN+rVV10", "program": "dft", "energy_above_hull_meV_per_atom": 140, "magnetic_order": "none"}, "run_times": {"this_property": ["r²SCAN+rVV10 single point with band energies, 3 runs (10 atoms, 25 k-points): from 4 s (bands at 1 k-point) to 9 s (bands at 25 k-points) on 4 vCPUs (AMD EPYC), summing to 21 s.", "r²SCAN+rVV10 single point with band energies, 4 runs (10 atoms, 25 k-points): from 11 s (bands at 249 k-points) to 14 s (bands at 320 k-points) on 16 vCPUs (AMD EPYC), summing to 51 s.", "BoltzTraP2, band interpolation and Boltzmann transport (10 atoms, 4 bands, 380 irreducible k-points): 6 s on 4 vCPUs (AMD EPYC).", "Together these used 15 vCPU-minutes."]}}